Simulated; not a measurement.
{"formula": "Sc2Cr4Co3C3", "space_group": "C2/c", "property": "magnetic ground state among collinear orders", "method": {"name": "r²SCAN", "program": "dft", "known_error": "On metals of V to Ni other than oxides and halides in our tests, it told rightly whether a magnet has a net moment or is an antiferromagnet in 82 of 96, made strong magnets' net moments 14% too large on average, and gave moments to 13 of 22 that have no magnetic order. Its competing phases and elements may have used any of our builds. Put on one zero, their energies agreed within 0.13 meV per atom in nine of ten, but about one magnetic run in fifty ended in another state."}, "notes": ["The moments are spins alone, and a site's is that within a sphere whose radius is about 0.4 of its atom's shortest bond.", "A label such as Cr1 counts that element's sites, in the structure's order.", "Moments that are too large can reverse the polarisation's sign, as they do in iron.", "r²SCAN puts the magnetic metals Cr, Fe and Co too low in energy beside many of their compounds, so one that has been made can seem unstable, most of all where that element is among its competing phases.", "In our tests r²SCAN made most magnetic metals' net moments too large, a few by over half. A weak moment can be several times too large, and even a large one may not be real."], "caution": "Some of these results are doubtful; see the notes after them.", "values": {"magnetic_order": "ferromagnetic", "kind_of_order_is_decided_in_this_method": true, "net_moment_μB_per_formula_unit": 9.42, "magnetisation_T": 0.79, "site_moments_μB": {"Sc": -0.11, "Cr1": 1.08, "Cr2": 1.08, "Co1": 1.93, "Co2": 1.88, "C1": -0.17, "C2": -0.13}, "spin_polarisation_at_fermi_level_percent": -3, "list_of_orders": [{"order": "parallel spins", "energy_meV_per_magnetic_atom": 0}, {"order": "spins opposed in none of the Co1–Co2 pairs at 2.53 Å and half of the Cr1–Cr1 pairs at 2.65 Å", "energy_meV_per_magnetic_atom": 12.7}, {"order": "spins opposed in none of the Co1–Co2 pairs at 2.53 Å and all of the Cr1–Cr1 pairs at 2.65 Å", "energy_meV_per_magnetic_atom": 28}, {"order": "spins opposed in all of the Co1–Co2 pairs at 2.53 Å and none of the Cr1–Cr1 pairs at 2.65 Å", "energy_meV_per_magnetic_atom": 46}]}, "structure": {"cell": {"a": 8.743, "b": 5.074, "c": 12.867, "beta": 103.97}, "sites": [["Sc", "8f", 0.0375, 0.0805, 0.879], ["Cr", "8f", 0.1111, 0.4051, 0.0799], ["Cr", "8f", 0.2283, 0.4215, 0.4203], ["Co", "4e", 0, 0.4192, 0.25], ["Co", "8f", 0.2491, 0.1641, 0.2503], ["C", "4c", 0.25, 0.25, 0], ["C", "8f", 0.0871, 0.2619, 0.4999]], "relaxed_in": "r²SCAN", "starting_structure": "a calculated one from the Open Quantum Materials Database"}, "ground_state": {"method": "r²SCAN", "program": "dft", "energy_above_hull_meV_per_atom": 75}, "notes_on_the_results": {"notes": ["By their coarse meshes of k-points, the list's energies can be several meV off.", "The polarisation is averaged over about 0.1 eV, and is negative since it favours the minority spin.", "This is the lowest state found from 38 collinear starts. The list's distances and energies, per Cr or Co atom, are from rougher runs with fewer k-points, on the structure relaxed from parallel spins. With the two compared states relaxed and with the full k-points, the best other state lies 12.4 meV per Cr or Co atom higher. The list leaves out further states, from +44 up."]}}